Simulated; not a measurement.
{"fragment": "Al(C2H5)3Cl", "formula": "AlC6H15Cl", "face": "RuAl(110)", "about": "Part of a network of reactions for the thermal atomic layer deposition of RuAl on itself. The slab was cut from the crystal at rev-vdW-DF2's lattice (a = 2.993 Å), and is 6.3 Å thick, with its lowest 50% of atoms held and Al and Ru outermost. In rev-vdW-DF2 its surface energy is 42% above that of the lowest face that was tried, (100), at chemical potentials midway between those of the film's equilibria with its two neighbouring solids. In rev-vdW-DF2's tests of this slab with Cl, CO and an adatom, a finer k-mesh than the energies' moved an energy of adsorption by up to 0.007 eV (0.4%), a wider cell (where the site was the same) by 0.01 eV (0.6%), and more held layers by 0.05 eV (2.7%), where the percentages are of those energies' mean size. The clean slab has no moment in rev-vdW-DF2, but r²SCAN+rVV10 has a magnetic state that is 1 meV an atom lower, which isn't used.", "method": "Plane-wave PAW DFT. rev-vdW-DF2 made the structures and vibrations, from starts that learned potentials proposed, and r²SCAN+rVV10, optB88-vdW and RPBE are single points on those structures. optB88-vdW is close kin to rev-vdW-DF2, so their agreement shows little, and RPBE has no dispersion, so it binds large fragments too weakly. A star marks what is adsorbed. Each fragment is alone in its cell on a clean face, where a film that grows is crowded and rough. Energies are electronic, with no zero-point energy unless they say so. The slab is Al32Ru32, with its lowest 32 atoms held, in a cell of 1.01 nm² by 27.5 Å, with a dipole correction. Its k-mesh is 2×2 shifted for structures and 3×3 for energies, which are extrapolated from a Gaussian smearing of 0.2 eV. Each energy had a search for lower electronic states. rev-vdW-DF2's also tested for a magnet, and the other methods have spin only where it found one. Free molecules and solids were relaxed in rev-vdW-DF2 too, in cells and meshes of their own, and each method has one cutoff for them and the slab. Atoms count as bonded within 1.22 times the sum of their covalent radii plus 0.1 Å, and hollows of different stacking aren't told apart. Wavenumbers are with the slab held still, so by the reduced mass the stretch of a bond to one of its atoms is too low, by up to about half where that atom is much the lighter.", "search": "The learned potential PET-MAD relaxed 112 starts, which were made by docking it at random sites. It then tried 96 changes to the lowest. Another learned potential relaxed 144 more starts. DFT relaxed 5 of the proposed structures.", "known_errors": ["Against 9 binding energies of H, O and small molecules on Ru, Rh and Ir, derived from measurements, the mean absolute error was 0.33 eV (29% of the mean size) in rev-vdW-DF2, 0.49 (43%) in r²SCAN+rVV10, 0.33 (29%) in optB88-vdW and 0.29 (25%) in RPBE. In rev-vdW-DF2, all of them were too strong. RPBE's error is mostly that of NH₃ and two alkanes, which it binds too weakly or not at all. In rev-vdW-DF2, 7 differences between them of over 0.2 eV (0.61 on average) were 25% off, and 100% had the right sign. So rev-vdW-DF2 missed our pass mark (0.2 eV and 25%, with differences under 50% off and 85% right in sign). Trends between faces are barely tested. No measured case had a halogen, a precursor or a large ligand, or was on Mo or a compound.", "In all 26 whole reactions that were checked against tabulated enthalpies (of metal halides, carbonyls and RuO₄), all four methods put the way from the gaseous precursor to the film too far uphill, by a mean 1.6 to 1.9 eV a molecule (47% to 57% of the mean size). Their spread doesn't show this error, and how it's shared among the steps is unknown.", "A random 75 early fragments were searched again, about three times as hard and from another seed. In rev-vdW-DF2 that found a state over 0.1 eV lower (3% of a mean formation energy) in 6 of them, by at most 0.8 eV. The larger ones among them had had about 50 to 65 starts on PET-MAD, where later ones have 112."], "first_starts_that_became_something_else_on_PET-MAD": {"Al(C2H5)3* + Cl*": 40, "Al(C2H5)2* + C2H5* + Cl*": 20, "Al(C2H5)2Cl* + C2H5*": 7, "Al(C2H5)Cl* + 2 C2H5*": 3, "others": 3}, "formation_energy_eV": {"reaction": "Al(solid) + 6 CH4(g) + HCl(g) → Al(C2H5)3Cl* + 5 H2(g)", "rev-vdW-DF2": 1.48, "r²SCAN+rVV10": 1.61, "optB88-vdW": 1.29, "RPBE": 4.05, "range": "2.76 eV, 131% of their mean size (0.32 eV without RPBE)", "signs": "agree"}, "in_rev-vdW-DF2": {"bonded": "Al to 1 Al and 1 Ru; C to 2 Ru; H to 1 Ru; Cl to 1 Al and 2 Ru", "bonds_to_the_slab_Å": {"Al1–Ru(s)": [2.59], "Al1–Al(s)": [2.95], "C16–Ru(s)": [2.25, 2.46], "H17–Ru(s)": [1.84], "Cl23–Ru(s)": [2.47, 2.53], "Cl23–Al(s)": [2.69]}, "own_bonds_Å": {"Al1–C2": 1.99, "C2–C5": 1.53, "Al1–C9": 2.02, "C9–C12": 1.54, "Al1–C16": 2.46, "C16–H17": 1.2, "Al1–H18": 2.02, "C16–C19": 1.54}, "bader_charge_e": -0.4, "bader_charges_e": {"Al1": 2.06, "C2": -0.64, "C5": 0.04, "C9": -0.64, "C12": 0.02, "C16": -0.39, "C19": 0.0, "Cl23": -0.61}, "work_function_eV": {"clean": 4.91, "with_it": 4.73}, "d_band_centre_of_the_bonded_atoms_when_clean_eV": -0.83, "largest_move_of_a_slab_atom_Å": 0.28, "wavenumbers_cm-1": "27 48 56 68 79 86 96 113 129 138 150 158 168 201 207 212 219 238 274 283 326 391 497 551 591 601 608 888 902 925 940 943 967 981 982 989 1149 1167 1202 1206 1217 1243 1358 1360 1361 1387 1392 1404 1429 1441 1445 1454 1459 1515 1965 2841 2858 2883 2888 2903 2920 2920 2935 2936 2957 2967 2970 2986 3006", "poses_and_their_eV_above_it_on_the_structures_mesh": [["Al to 1 Al and 1 Ru; C to 2 Ru; H to 1 Ru; Cl to 1 Al and 2 Ru", 0.0], ["H to 1 Ru; Cl to 1 Ru", 0.15], ["H to 1 Ru; Cl to 1 Ru", 0.18]], "structure_Å": "Al1 0.00 0.00 2.49; C2 -0.12 -1.60 3.68; H3 -1.14 -2.00 3.51; H4 0.56 -2.38 3.30; C5 0.11 -1.33 5.17; H6 1.14 -0.99 5.37; H7 -0.04 -2.23 5.78; H8 -0.56 -0.55 5.56; C9 -0.36 1.78 3.39; H10 -0.85 2.48 2.70; H11 -1.15 1.51 4.12; C12 0.77 2.51 4.13; H13 0.40 3.36 4.71; H14 1.52 2.91 3.43; H15 1.31 1.85 4.84; C16 2.37 0.39 1.97; H17 3.10 1.32 1.78; H18 1.77 0.96 2.71; C19 3.25 -0.55 2.82; H20 4.10 -0.98 2.26; H21 2.66 -1.41 3.18; H22 3.66 -0.02 3.69; Cl23 -2.83 0.38 1.98; Al(s) -1.36 -0.56 -0.07; Ru(s) 1.18 -0.44 0.23; Ru(s) 2.84 1.84 0.03; Ru(s) -2.40 1.91 0.02; Ru(s) -4.03 -0.52 0.02"}, "doubts": ["Some of these results are doubtful; see the notes after them."], "notes_on_the_results": {"doubts": ["It is 0.15 eV higher in rev-vdW-DF2 in the lowest pose found with no bond past the usual limit.", "In DFT 1 of its 5 starts didn't stay whole, and the lowest of those became Al(C2H5)2* + C2H5* + Cl*, so this minimum may be a high and short-lived one, whose energy is no guide to how strongly the face binds it."]}, "run_times": ["a search for a fragment's poses with the learned potential PET-MAD (87 atoms): 1,164 s on 16 vCPUs (Intel Xeon).", "relaxations with a learned potential, and not DFT (87 atoms): 39 s on one shared H100.", "rev-vdW-DF2 relaxation of a slab, 6 runs (64 to 87 atoms): 22 to 524 s each on 16 vCPUs (AMD EPYC, Intel Xeon).", "rev-vdW-DF2 single point on a slab, with a search for lower electronic states, 3 runs (64 to 87 atoms): 58 to 387 s each on 16 vCPUs (AMD EPYC, Intel Xeon).", "r²SCAN+rVV10 single point on a slab, with a search for lower electronic states, 2 runs (64 to 87 atoms): 100 to 199 s each on 16 vCPUs (AMD EPYC).", "optB88-vdW single point on a slab, with a search for lower electronic states, 2 runs (64 to 87 atoms): 45 to 72 s each on 16 vCPUs (AMD EPYC, Intel Xeon).", "RPBE single point on a slab, with a search for lower electronic states, 2 runs (64 to 87 atoms): 26 to 96 s each on 16 vCPUs (AMD EPYC, Intel Xeon).", "rev-vdW-DF2 force constants of an adsorbate by finite differences in the DFT code, 4 runs (87 atoms): 383 to 1,265 s each on 16 vCPUs (AMD EPYC, Intel Xeon)."]}